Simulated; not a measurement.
{"formula": "Th3Si2", "space_group": "P4/mbm", "property": "Bader charges", "method": {"name": "r²SCAN, with Bader's analysis of the density", "program": "our DFT code", "known_error": "In our tests on over 100 crystals, our DFT code's and VASP's mean charges of an element differed by 0.01 e in the median, and by about 0.3 e at most, in perchlorates, where our DFT code's match a calculation with all the electrons."}, "notes": ["Sites are numbered by element in the order of the structure's list, and are given only where an element's atoms differ by 0.05 e or more.", "A Bader charge is not an oxidation state: in a salt it's usually smaller, and in an alloy it also counts how the atoms share the space.", "Our own script averages the atoms' charges, and gives any maximum of the density on a bond between two like atoms of a non-metal or metalloid to those atoms.", "Electrons between the atoms, as in an electride, count as an atom's unless the density has a maximum there.", "The values leave out spin–orbit coupling."], "structure": {"cell": {"a": 7.856, "c": 4.167}, "sites": [["Th", "2a", 0, 0, 0], ["Th", "4h", 0.1807, 0.6807, 0.5], ["Si", "4g", 0.3877, 0.8877, 0]], "relaxed_in": "r²SCAN", "starting_structure": "a calculated one from the Materials Project"}, "values": {"mean_charges_e": {"Th": 1.0, "Si": -1.5}, "charges_of_unlike_sites_e": {"Th1": 0.67, "Th2": 1.16}, "mean_basin_volumes_Å3": {"Th": 26.7, "Si": 24.2}}, "ground_state": {"method": "r²SCAN", "program": "our DFT code", "energy_above_hull_meV_per_atom": 0, "magnetic_order": "none"}, "run_times": {"this_property": ["Our DFT code, r²SCAN single point with Bader charges (10 atoms, 350 k-points): 25 s on 4 vCPUs (AMD EPYC)."]}}